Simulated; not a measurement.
{"formula": "CsB5O8", "space_group": "Pnma", "property": "orbital make-up of the electronic states", "method": {"name": "r²SCAN, with Löwdin's projections of the states", "program": "our DFT code", "known_error": "In our tests on 61 crystals, our DFT code and VASP agreed within 0.05 eV on a centre and 1 point on a share nine times in ten, but another choice of orbitals often changes a share by 10 to 60% of itself, and typically moves a centre by 0.1 eV, or by 0.3 for an early metal's d and 0.7 for a metal's p."}, "notes": ["Our DFT code projects the states on free atoms' orbitals, made orthogonal by Löwdin's method, and our own script averages over energy, so counts and shares are approximate.", "A shell's centre is the mean energy of the middle 80% of its filled states, over all its element's atoms, and its marks are the means around their 10% and 90% points. Its count includes its share of the bonds, so a formally empty shell has one too.", "What a shell has below the lowest energy that is counted, as in the 2s bands of N, O and F, is left out, so its count can be short.", "Energies are from the valence-band top, and states are counted down to −12 eV, or −17 for Cs 5p. A shell may have gaps between its marks, so its centre is a mean and needn't be a level. Weight in a distant band can pull a mark far out, and the centre too.", "The shares of the highest filled and the lowest empty state are means over any states that are degenerate with them. Those within 0.3 eV can differ, since a flatter band nearby can outweigh that state.", "The empty d shell of Cs isn't projected on, so the other atoms' shares take in part of that weight.", "These states are calculated without spin–orbit coupling, which would split Cs 5p.", "The remaining notes are on the crystal's structure and ground state.", "A real form can lie above another if it is made at high pressure or temperature. DFT can also misrank two forms, as r²SCAN puts rutile above anatase, and hcp Co above bcc.", "The gap in r²SCAN is typically 20 to 30% too narrow, by our tests."], "caution": "Some of these results are doubtful; see the notes after them.", "structure": {"cell": {"a": 7.957, "b": 9.616, "c": 8.368}, "sites": [["Cs", "4c", 0.0445, 0.25, 0.2113], ["B", "4c", 0.4125, 0.25, 0.8846], ["B", "8d", 0.229, 0.1373, 0.6511], ["B", "8d", 0.2485, 0.529, 0.4157], ["O", "4c", 0.0988, 0.25, 0.6171], ["O", "4c", 0.3488, 0.25, 0.7154], ["O", "8d", 0.1402, 0.6272, 0.4702], ["O", "8d", 0.1824, 0.0364, 0.7657], ["O", "8d", 0.206, 0.5836, 0.0048]], "relaxed_in": "r²SCAN", "starting_structure": "a calculated one from the Materials Project"}, "values": {"filled_shells": {"Cs 5p": {"electrons_per_atom": 5.9, "centre_eV": -5.77, "lower_mark_eV": -6.2, "upper_mark_eV": -4.8}, "B 2p": {"electrons_per_atom": 1.1, "centre_eV": -5.17, "lower_mark_eV": -7.8, "upper_mark_eV": -2.3}, "O 2p": {"electrons_per_atom": 4.9, "centre_eV": -3.08, "lower_mark_eV": -7.6, "upper_mark_eV": -0.5}}, "shares_within_0.3_eV_of_the_valence_band_top_percent": {"O 2p": 98, "B 2p": 1, "the rest": 2}, "shares_within_0.3_eV_of_the_conduction_band_bottom_percent": {"B 2p": 3, "O 2p": 2, "the rest": 95}, "shares_of_the_highest_filled_state_percent": {"O 2p": 98, "B 2p": 1, "the rest": 2}, "shares_of_the_lowest_empty_state_percent": {"B 2p": 2, "O 2p": 1, "the rest": 98}}, "ground_state": {"method": "r²SCAN", "program": "our DFT code", "energy_above_hull_meV_per_atom": 6, "magnetic_order": "none"}, "notes_on_the_results": {"notes": ["The highest energy at which Cs 5p holds most of the states is −5.34 eV, with no empty range between that and the next filled states.", "The rest of the states lies in shells that aren't named, such as most elements' outer s, or in no orbital, as between the atoms. At the conduction-band bottom it is so large that the named shells are a poor description. Most metals' empty p shells aren't projected on, so their neighbours' counts and shares take in part of that weight.", "The remaining notes are on the crystal's structure and ground state.", "The crystal lies 6 meV per atom above another structure of this formula, one from the Materials Project in space group Pbca."]}, "run_times": {"this_property": ["Our DFT code, r²SCAN single point with density of states (56 atoms, 36 k-points, 294-point k-mesh for the density of states): 86 s on 16 vCPUs (AMD EPYC)."]}}